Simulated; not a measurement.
{"formula": "FeSn", "space_group": "P6/mmm", "property": "core-level shift in X-ray photoemission", "of": {"line": "Fe 2p", "reference": "LaFePO, in space group 129"}, "method": {"name": "r²SCAN without spin–orbit coupling, with a core electron lifted to the Fermi level on one atom in a supercell of 36 atoms, and the valence electrons relaxed (ΔSCF). Our own script subtracts the reference crystal's result", "program": "VASP 6.6.1", "known_error": "Our only tests on magnets were ten lines of Fe, Co, Ni, NiO, Co₃Sn₂S₂, CuBi₂O₄ and VN (to which r²SCAN gives moments), of which divalent Cu's lay 1.5 eV below the measured one, and the others from 0.7 below to 0.4 above, while in ionic oxides without moments most lines were about 1 eV too high."}, "notes": ["A positive shift is a higher binding energy than the reference's. The initial-state part is from the level's depth in the ground state, and the screening part is positive where the hole is screened less well than in the reference. Satellites, vibrations and surfaces are left out.", "The level's depth is from the crystal's own cell, and the screening part from two runs of the supercell with the same settings, with the hole and without. There the hole's atom is a species of its own, and the others may have softer PAW files.", "The reference was calculated at its structure as relaxed in r²SCAN.", "The remaining notes are on the crystal's structure and ground state.", "r²SCAN puts the magnetic metals Cr, Fe and Co too low in energy beside many of their compounds, so one that has been made can seem unstable, most of all where that element is among its competing phases. r²SCAN puts grey tin, the reference for Sn, about 0.1 eV per atom too far below white tin, the metal (against the real difference in Mehl et al., arXiv:2010.07168). So a metal's formation energy can be about 0.1 eV too high for each Sn atom, as our fit to measured intermetallics also finds, with a wide scatter. That changes its energy above the hull only where elemental Sn is a competing phase.", "r²SCAN can give a metal moments that are too large, or that the real one lacks, and can choose the wrong order."], "caution": "Some of these results are doubtful; see the notes after them.", "values": {"binding_energy_shift_eV": null, "counted_from": "the Fermi level", "reference_counted_from": "the Fermi level"}, "structure": {"cell": {"a": 5.31, "c": 4.515}, "sites": [["Fe", "3f", 0.5, 0, 0], ["Sn", "1a", 0, 0, 0], ["Sn", "2d", "1/3", "2/3", 0.5]], "relaxed_in": "r²SCAN", "starting_structure": "a measured one from the Crystallography Open Database"}, "ground_state": {"method": "r²SCAN", "program": "our DFT code", "energy_above_hull_meV_per_atom": 69, "magnetic_order": "ferromagnetic"}, "notes_on_the_results": {"notes": ["With the hole, its atom's moment went from 2.6 to −0.6 μB, which is more than an electron that screens it could do. The electrons have probably ended in another spin state, so these numbers aren't counted as this crystal's values.", "These are the figures that aren't counted. Fe: 707.54 eV, which is 0.74 higher than in LaFePO: +0.43 from the level's depth in the ground state, and +0.31 from the screening of the hole.", "The spins were started in the crystal's ferromagnetic order. The reference, LaFePO, is calculated with no moments allowed, so any shift includes what the moments themselves do. The calculated moment on Fe, if it is real, would split the line into a multiplet. That is left out, since the level is averaged over both spins, so a spectrum's tallest peak may lie elsewhere."]}, "run_times": {"this_property": ["VASP, r²SCAN ground state with its core levels, 2 runs: 3.1 min (6 atoms, 1,100 k-points, spin-polarised) and 13 min (8 atoms, 648 k-points) on 16 vCPUs (AMD EPYC).", "VASP, r²SCAN ΔSCF core-level binding energy from a ground state and a core-hole run, 2 runs: 29 min (36 atoms, 4×4×4 k-mesh, spin-polarised) and 51 min (64 atoms, 3×3×3 k-mesh) on 16 vCPUs.", "Together these used 26 vCPU-hours.", "Its runs, timed or not, include those on its reference."]}}